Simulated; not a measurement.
{"formula": "CsCe2Se6", "space_group": "Immm", "property": "plasma frequency and Fermi velocity", "method": {"name": "r²SCAN+rVV10", "program": "The DFT code and BoltzTraP2 26.3.1", "known_error": "In our tests on 28 metals, its plasma frequencies missed the measured ones by 13% in the median and were mostly too high, most of all in the magnets Fe and FeSn, at 1.7 and 2.6 times the measured."}, "notes": ["BoltzTraP2 interpolated the bands from 196 irreducible k-points. The sums over the Fermi surface are at 300 K, without spin–orbit coupling. The plasma frequency is Drude's, unscreened. All electrons are taken to have one mean free path λ, which isn't calculated. Correlations that make electrons heavier are left out.", "These are the figures of the magnetic order that is given, and can change much with that order.", "Where Ce's 4f states lie at the Fermi level, their correlation can make the real velocity and plasma frequency far lower.", "The remaining notes are on the crystal's structure and ground state.", "r²SCAN leaves the 4f electron of trivalent Ce at the Fermi level, which can make an insulator a metal. A partly filled 4f shell has several states in r²SCAN, and a calculation can end in one that is up to 0.1 eV per atom above the lowest.", "r²SCAN+rVV10 can give a metal moments that are too large, or that the real one lacks, and can choose the wrong order."], "caution": "Some of these results are doubtful; see the notes after them.", "structure": {"cell": {"a": 4.229, "b": 5.733, "c": 22.79}, "sites": [["Cs", "2a", 0, 0, 0], ["Ce", "4j", 0.5, 0, 0.3124], ["Se", "4i", 0, 0, 0.2233], ["Se", "8l", 0, 0.2058, 0.3909]], "relaxed_in": "r²SCAN+rVV10", "starting_structure": "a calculated one, made by putting other elements into a structure from the Materials Project or the Crystallography Open Database and relaxing it with the learned potential PET-OMat"}, "values": {"plasma_frequency_eV": 0.58, "rms_fermi_velocity_1e5_m_per_s": 0.83, "resistivity_times_mean_free_path_1e-16_ohm_m2": 129, "lowest_plasma_frequency_eV": 0.0, "highest_plasma_frequency_eV": 1.0, "resistivity_times_mean_free_path_along_best_axis_1e-16_ohm_m2": 43.1, "resistivity_times_mean_free_path_along_worst_axis_1e-16_ohm_m2": null}, "ground_state": {"method": "r²SCAN+rVV10", "program": "dft", "energy_above_hull_meV_per_atom": 0, "magnetic_order": "antiferromagnetic"}, "notes_on_the_results": {"notes": ["The plasma frequency is 1.00 eV along a, 0.07 along b and 0.00 along c, with a root mean square of 0.58. On their own k-mesh, these sums have 0.57 states per eV and atom at the Fermi level.", "The resistivity times λ is 43.1 × 10⁻¹⁶ Ω m² along a, 7900 along b and over 100000 along c, with a harmonic mean of 129. A product of over 999 isn't given as a value, since it is only rough, and the k-mesh's noise can make it far too low.", "A plasma frequency under 0.2 eV may be mostly the k-mesh's noise.", "Its free electrons move almost only along one direction. Such a metal often opens a gap by a Peierls distortion, which needs a larger cell or less symmetry than the relaxation allows.", "The remaining notes are on the crystal's structure and ground state.", "An estimate puts this formula's other structure higher. It rests on a stored DFT result in the DFT code's r²SCAN, shifted by a fit to the scale of the DFT code's r²SCAN+rVV10. Only the shift depends on a structure that a learned potential relaxed."]}, "run_times": {"this_property": ["r²SCAN+rVV10 single point with band energies, 11 runs (18 atoms, 196 k-points, spin-polarised): from 2.4 min (bands at 44 k-points) to 6.7 min (bands at 320 k-points) on 16 vCPUs (Intel Xeon), summing to 50 min.", "BoltzTraP2, band interpolation and Boltzmann transport, 3 runs (18 atoms, 12 bands): from 2 s (196 irreducible k-points) to 3 s (84 irreducible k-points) on 4 vCPUs (AMD EPYC), summing to 8 s.", "Together these used 13 vCPU-hours."]}}